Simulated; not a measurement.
{"formula": "MgAg", "space_group": "Pm-3m", "property": "the elastic constants, and the bulk, shear and Young's moduli, in HSE06", "method": {"name": "small strains in HSE06, starting from the crystal as relaxed in HSE06", "program": "dft", "run_in": "HSE06", "as_run": ["The DFT code strained the relaxed crystal in HSE06. Its stresses are corrected for a coarse k-mesh by runs of r²SCAN. r²SCAN has next to no gap there, so that correction is rough."], "in_general": "The crystal is relaxed in HSE06, with D3 dispersion if its ground state is in HSE06+D3 or has layers, chains or molecules, and strained slightly along each independent direction, in its magnetic order. Each cell's atoms are relaxed on a coarse k-mesh, and r²SCAN's change of stress on a fine one corrects for that, except in magnetic, correlated or nearly gapless insulators. The moduli are Hill's means at 0 K. The DFT code relaxes the crystal and each strained cell's atoms, and gives the stresses. Our own scripts combine them and fit the constants."}, "caution": "Some of these results are doubtful; see the notes after them.", "values": {"bulk_modulus_in_HSE06_in_GPa": 64, "shear_modulus_in_HSE06_in_GPa": 30, "Young's_modulus_in_HSE06_in_GPa": 78}, "structure": {"cell": {"a": 3.329}, "sites": [["Mg", "1a", 0, 0, 0], ["Ag", "1b", 0.5, 0.5, 0.5]], "relaxed_in": "HSE06", "starting_structure": "a measured one from the Crystallography Open Database"}, "notes_on_the_results": {"notes": ["The DFT code strained the relaxed crystal in HSE06. Its stresses are corrected for a coarse k-mesh by runs of r²SCAN. r²SCAN has next to no gap there, so that correction is rough.", "Elastic constants in GPa (atoms relaxed under strains of about 2%): C₁₁ = 81.6, C₁₂ = 54.9, C₄₄ = 50.8.", "A polycrystal, by Hill's mean: bulk modulus 63.8 GPa, shear modulus 29.9 GPa, Young's modulus 77.6 GPa, Poisson's ratio 0.30. The crystal is so anisotropic that the mean is only a rough guide, since Reuss's and Voigt's bounds put the shear modulus between 24.0 and 35.8 GPa.", "With 2,048 k-points on the coarse mesh in place of 1,372, the bulk and shear moduli are 64.0 and 31.4 GPa, and single strains' stiffnesses move by up to 6%.", "Held at the hybrid's lattice and not its own, and with its atoms relaxed, r²SCAN gives a bulk modulus of 63.5 GPa and a shear modulus of 30.0 GPa."], "on_the_method": {"caveats": ["With 2,048 k-points on the coarse mesh in place of 1,372, the bulk and shear moduli are 64.0 and 31.4 GPa, and single strains' stiffnesses move by up to 6%."]}}, "run_times": {"this_calculation": ["r²SCAN relaxation in a fixed cell for the elastic constants (2 atoms, 25×25×25 k-mesh, 1 step): 10 s on 4 vCPUs (AMD EPYC).", "r²SCAN relaxation in a fixed cell for the elastic constants, 2 runs (2 atoms, 25×25×25 k-mesh, 1 step): 11 to 14 s each on 16 vCPUs (AMD EPYC).", "HSE06 relaxation in a fixed cell for the elastic constants, 2 runs (2 atoms, 1,372 k-points, 1 step): 30 to 70 s each on 16 vCPUs (AMD EPYC).", "r²SCAN single point for the elastic constants, 6 runs (2 atoms): from 3 s (1,372 k-points) to 48 s (25×25×25 k-mesh) on 4 vCPUs, summing to 86 s.", "HSE06 single point for the elastic constants, 2 runs (2 atoms, 2,048 k-points): 58 s to 1.8 min each on 16 vCPUs (AMD EPYC).", "Together these used 84 vCPU-minutes."]}}